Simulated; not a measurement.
{"series": "Ba on Nb's site in different crystals", "what_changes": "the host, in order of its band gap", "about": "These values are gathered from the members' own records, and the series may have further members that aren't given here. A pair of members is compared in the methods that have both. The methods disagree on it if two put it in opposite orders, each by more than any stated margin, and it's otherwise too close to tell if one is within that margin. Signs are counted likewise. A percentage is null where the mean size is within the margin. Agreement between methods doesn't show that they're right.", "quantities": [{"quantity": "the donor level, at which it stops being positive, in eV below the conduction-band bottom", "methods_and_checks": ["Each member is one guest atom in a supercell at one k-point, corrected for the cell's size, and usually by a larger cell in r²SCAN, which in narrow gaps has four. With VASP its structures were searched for in PBEsol and relaxed in r²SCAN, with rVV10 where that is named. The hybrids HSE06 and DD-RSH-CAM, in our DFT code, start mainly from those and from each other's, and r²SCAN's levels are set against HSE06's band edges, so the three aren't independent. Spin–orbit coupling is left out. Where an element has several sites, members may be on different ones. A value that isn't settled is left out, and the members' own records have further doubts. On 104 measured levels r²SCAN was 14% of the gap off on average, which passed our mark. It missed on 3d metals on a site and in Ge. On 105 measured levels HSE06 was 13% of the gap off on average, which passed our mark. It missed on 3d metals on a site, on interstitials and in Ge. On 98 measured levels DD-RSH-CAM was 16% of the gap off on average, which passed our mark. It missed on 3d metals on a site, on interstitials, in Ge, on single acceptors, on interstitial hydrogen and on 3d metals. The tests of the method as it's run here weren't blind: the calculation, and our rules for which values count, were refined after results on those cases had been seen, though nothing was fitted to them. In earlier blind tests against measurement, all three passed our mark on hydrogen and missed it on single donors, and r²SCAN passed it on 3d metals and missed it on single acceptors. A level in the gap is never negative, so the tally of signs says nothing here."], "members": [{"member": "Nb2O5 (C2/c)", "r²SCAN": 2.66, "HSE06": 2.62, "DD-RSH-CAM": 2.86}, {"member": "LiNbO3 (R3c)", "note": "It is (+1/−1) in each method.", "r²SCAN": 3.21, "HSE06": 3.2, "DD-RSH-CAM": 3.5}], "agreement": {"margin": 0.05, "all methods": {"on_each_member's_sign": {"agree": 2, "disagree": 0}, "on_each_pair's_order": {"agree": 1, "disagree": 0}}, "HSE06 against r²SCAN": {"on_each_member's_sign": {"agree": 2, "disagree": 0}, "on_each_pair's_order": {"agree": 1, "disagree": 0}, "mean_difference": -0.025, "mean_absolute_difference_as_percent_of_the_mean_size": 0.9, "mean_absolute_difference_in_changes_between_members_as_percent_of_their_mean_size": 5.5}, "DD-RSH-CAM against r²SCAN": {"on_each_member's_sign": {"agree": 2, "disagree": 0}, "on_each_pair's_order": {"agree": 1, "disagree": 0}, "mean_difference": 0.245, "mean_absolute_difference_as_percent_of_the_mean_size": 8.3, "mean_absolute_difference_in_changes_between_members_as_percent_of_their_mean_size": 16.4}}}, {"quantity": "the acceptor level, at which it turns negative, in eV above the valence-band top", "methods_and_checks": ["Each member is one guest atom in a supercell at one k-point, corrected for the cell's size, and usually by a larger cell in r²SCAN, which in narrow gaps has four. With VASP its structures were searched for in PBEsol and relaxed in r²SCAN, with rVV10 where that is named. The hybrids HSE06 and DD-RSH-CAM, in our DFT code, start mainly from those and from each other's, and r²SCAN's levels are set against HSE06's band edges, so the three aren't independent. Spin–orbit coupling is left out. Where an element has several sites, members may be on different ones. A value that isn't settled is left out, and the members' own records have further doubts. On 104 measured levels r²SCAN was 14% of the gap off on average, which passed our mark. It missed on 3d metals on a site and in Ge. On 105 measured levels HSE06 was 13% of the gap off on average, which passed our mark. It missed on 3d metals on a site, on interstitials and in Ge. On 98 measured levels DD-RSH-CAM was 16% of the gap off on average, which passed our mark. It missed on 3d metals on a site, on interstitials, in Ge, on single acceptors, on interstitial hydrogen and on 3d metals. The tests of the method as it's run here weren't blind: the calculation, and our rules for which values count, were refined after results on those cases had been seen, though nothing was fitted to them. In earlier blind tests against measurement, all three passed our mark on hydrogen and missed it on single donors, and r²SCAN passed it on 3d metals and missed it on single acceptors. A level in the gap is never negative, so the tally of signs says nothing here."], "members": [{"member": "Nb2O5 (C2/c)", "r²SCAN": 1.8, "HSE06": 1.78, "DD-RSH-CAM": 2.43}, {"member": "LiNbO3 (R3c)", "note": "It is (+1/−1) in each method.", "r²SCAN": 1.82, "HSE06": 1.93, "DD-RSH-CAM": 2.69}], "agreement": {"margin": 0.05, "all methods": {"on_each_member's_sign": {"agree": 2, "disagree": 0}, "on_each_pair's_order": {"agree": 0, "disagree": 0, "too_close_to_tell": 1}}, "HSE06 against r²SCAN": {"on_each_member's_sign": {"agree": 2, "disagree": 0}, "on_each_pair's_order": {"agree": 0, "disagree": 0, "too_close_to_tell": 1}, "mean_difference": 0.045, "mean_absolute_difference_as_percent_of_the_mean_size": 3.6, "mean_absolute_difference_in_changes_between_members_as_percent_of_their_mean_size": null}, "DD-RSH-CAM against r²SCAN": {"on_each_member's_sign": {"agree": 2, "disagree": 0}, "on_each_pair's_order": {"agree": 0, "disagree": 0, "too_close_to_tell": 1}, "mean_difference": 0.75, "mean_absolute_difference_as_percent_of_the_mean_size": 41.4, "mean_absolute_difference_in_changes_between_members_as_percent_of_their_mean_size": null}}}, {"quantity": "formation energy from the elements at 0 K, with the Fermi level in mid-gap, in eV", "methods_and_checks": ["The guest comes from its element at 0 K, and any atom that it replaces returns to its own, so no compound limits their chemical potentials. The Fermi level is in the middle of HSE06's gap, and each method has its own lowest charge there. The elements have r²SCAN's structures and magnetic orders in each method, but for weak moments and moves worth under 0.05 eV, and any change that r²SCAN found in a larger supercell is added in each. Unless it's noted otherwise, the r²SCAN and rev-vdW-DF2 values are VASP's, shifted by our DFT code's difference from it on single points in r²SCAN. The HSE06 value comes from the same code and supercells as its levels, with no dispersion forces. The rev-vdW-DF2 value comes from single points in VASP on r²SCAN's structures and spins, at each charge within 0.5 eV of the lowest in r²SCAN. HSE06's and rev-vdW-DF2's formation energies haven't been checked against measurements."], "members": [{"member": "Nb2O5 (C2/c)", "note": "The charge in mid-gap is −1 in r²SCAN, −1 in HSE06, −3 in rev-vdW-DF2. HSE06's value rests on elemental Nb, and a hybrid is poorly suited to a metal with partly filled d bands. The shift of VASP's values is 0.24 eV upwards.", "r²SCAN": 6.26, "HSE06": 6.16, "rev-vdW-DF2": 5.72}, {"member": "LiNbO3 (R3c)", "note": "HSE06's value rests on elemental Nb, and a hybrid is poorly suited to a metal with partly filled d bands. The shift of VASP's values is 0.45 eV upwards.", "r²SCAN": 6.65, "HSE06": 6.74, "rev-vdW-DF2": 6.13}], "agreement": {"margin": 0.1, "all methods": {"on_each_member's_sign": {"agree": 2, "disagree": 0}, "on_each_pair's_order": {"agree": 1, "disagree": 0}}, "HSE06 against r²SCAN": {"on_each_member's_sign": {"agree": 2, "disagree": 0}, "on_each_pair's_order": {"agree": 1, "disagree": 0}, "mean_difference": -0.005, "mean_absolute_difference_as_percent_of_the_mean_size": 1.5, "mean_absolute_difference_in_changes_between_members_as_percent_of_their_mean_size": 48.7}, "rev-vdW-DF2 against r²SCAN": {"on_each_member's_sign": {"agree": 2, "disagree": 0}, "on_each_pair's_order": {"agree": 1, "disagree": 0}, "mean_difference": -0.53, "mean_absolute_difference_as_percent_of_the_mean_size": 8.2, "mean_absolute_difference_in_changes_between_members_as_percent_of_their_mean_size": 5.1}}}]}